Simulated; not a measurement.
{"property": "adsorption energy", "adsorbate": "HF", "adsorbate_name": "hydrogen fluoride", "adsorbate_formula": "HF", "surface": "bare ZrN(100)", "series": ["Adsorption of the hydrides of C, N, O and F on bare ZrN(100), changing the element", "Adsorption of the hydrogen halides on bare ZrN(100), changing the halogen", "Adsorption of HF on the bare (100) faces of cubic nitrides and carbides, changing the compound"], "definition": "The energy of the slab with one adsorbate, less those of the relaxed clean slab and the free adsorbate, so that a negative one means binding. It has no zero-point, thermal or spin–orbit term.", "method": "Plane-wave PAW DFT, with a dipole correction and Gaussian smearing of 0.2 eV, extrapolated to none. r²SCAN+rVV10 relaxed the slabs at a cutoff of 570 eV with a shifted 2×2 mesh, and their energies are single points with a Γ-centred 3×3 mesh. rev-vdW-DF2, vdW-DF2 and RPBE each relaxed the lowest structure and its references again, with no search of its own (so a looser form may be lower in it) and with the slab scaled to its own lattice, at 510 eV (570 for vdW-DF2). The free adsorbate is in a box, at Γ with 0.01 eV of smearing. The DFT code's cutoffs are the middle of a smooth edge, and its single points have its search for lower electronic states. The slab's runs have no spin.", "slab": "The slab was cut from the bulk crystal, with 4 atomic layers. The lowest 2 are held at the bulk's places. Its cell has 52 Zr and 52 N, and one adsorbate on one side, which is 0.73 per nm².", "search": "The learned potential PET-MAD with D3 and another learned potential proposed poses from 208 starts and 24 further moves. DFT took a few steps in 15 trials, and went on to relax 10. The search was for the whole molecule, and didn't look for its reactions, whose products may lie much lower. Starts were put in contact, so a barrier may lie between the gas and a structure here.", "known_errors": "Against 5 measured energies of small molecules on RuO₂, IrO₂ and TiN, r²SCAN+rVV10 failed our check. It missed them by 0.47 eV on average (41% of their mean), mostly binding too strongly. The other methods' errors in the energies were 31% in rev-vdW-DF2, 17% in vdW-DF2 and 36% in RPBE. None of those adsorbates split or took the slab's atoms. Against the RPA on its own structures, on Cu, Ru, Mo and TiN, r²SCAN+rVV10 bound molecules more strongly by 0.42 eV on average (44%, in 38 cases), and atoms and radicals by 0.45 eV (12%, in 17). rev-vdW-DF2 did so by 21% and 13%. In 70 random cases, two searches that were at least as thorough as this one differed by over 0.05 eV in five (by up to 1.2 eV, or about 50%), and in a sixth only one of them found a minimum with the molecule whole. So a lower structure is missed in a few per cent or more. In 25 cases, 1.3 to 2 times the area moved the energy by 0.02 eV on average (1%), and 0.19 at most. On ten metallic faces two more held layers moved CO's and O's energies by 0.06 eV on average (2%), and by 0.13 at most.", "doubts": ["Some of these results are doubtful; see the notes after them."], "outcome": "No start stayed whole when DFT relaxed it, even one that began with no bond to the surface, so there is no value for the whole adsorbate. The rest is for the lowest product of those starts or of the same at other sites, which needn't be the lowest that there is.", "energy_of_that_product_eV": {"r²SCAN+rVV10": -2.76, "rev-vdW-DF2": -2.3, "vdW-DF2": -2.97, "RPBE": -2.08}, "agreement": "The 4 functionals agree on the sign. They span 0.89 eV, or 32% of r²SCAN+rVV10's value.", "in_r²SCAN+rVV10": {"geometry": {"about": "A bond here is a distance within 0.4 Å of the sum of two covalent radii, or 0.3 Å with H.", "binding": "It is split into F (bonded to the surface's Zr) and H (bonded to the surface's Zr). Within the adsorbate 1 F–H bond opened.", "bonds_to_the_surface": {"adsorbate F to surface Zr (which had 5 N among its neighbours)": {"ang": [1.96], "bond_index_ICOBI": [0.76]}, "adsorbate H to surface Zr (which had 5 N among its neighbours)": {"ang": [1.93], "bond_index_ICOBI": [0.7]}}, "height_of_its_lowest_F_over_the_outermost_N_and_Zr_ang": 2.16, "largest_move_in_the_slab_but_for_H_ang": {"Zr": 0.28}, "shortest_distance_to_its_periodic_images_ang": 7.18}, "rVV10's_term_within_the_whole_eV": -0.03, "bader_charges_e": {"net_on_the_adsorbate's_atoms": -1.38, "at_its_closest_bonds_before_and_after": {"adsorbate F": [-0.72, -0.75], "adsorbate H": [0.72, -0.63], "surface Zr (which had 5 N among its neighbours)": [1.99, 2.33]}}, "dipole_of_the_free_adsorbate_debye": 1.79, "work_function_clean_and_covered_eV": [2.3, 3.21], "d_band_centre_of_the_clean_site_from_the_fermi_level_eV": {"Zr": 1.4}, "other_relaxed_structures": [{"binding": "It is split into F (bonded to the surface's Zr) and H (bonded to the surface's N). Within the adsorbate 1 F–H bond opened.", "energy_from_the_same_zero_eV": -1.75}], "structure": {"about": "In Å, from the slab's nearest atom, with z along the outward normal.", "cell_ang": [[11.67, 0.0, 0.0], [0.0, 11.67, 0.0], [0.0, 0.0, 24.0]], "adsorbate": ["F 4.53 0.91 2.01", "H -0.02 0.00 1.93"], "nearest_atoms_of_the_slab": ["Zr 0.00 0.00 0.00", "Zr 4.50 0.90 0.05", "N -2.24 -0.45 -0.13", "N -0.44 2.25 -0.13", "N 0.46 -2.25 -0.13", "N 6.75 1.35 -0.14", "N 2.26 0.45 -0.16", "N 4.05 3.15 -0.14", "N 4.95 -1.35 -0.14", "Zr -2.67 1.80 -0.23", "Zr -1.78 -2.69 -0.23"]}}, "as_the_other_functionals_relaxed_it": {"rev-vdW-DF2": {"lattice_longer_by_percent": 0.0, "bond_from_its_F_to_Zr_ang": 1.97}, "vdW-DF2": {"lattice_longer_by_percent": 2.4, "bond_from_its_F_to_Zr_ang": 1.99}, "RPBE": {"lattice_longer_by_percent": 0.9, "bond_from_its_F_to_Zr_ang": 1.98}}, "orbital_levels_from_the_vacuum_eV": {"about": "An empty level within 1.2 eV of the vacuum is left out.", "r²SCAN+rVV10": {"free_adsorbate": {"highest_filled": -10.07}}}, "notes_on_the_results": {"doubts": ["In r²SCAN+rVV10, the DFT code gave the warning density_in_vacuum for the slab with the adsorbate.", "In RPBE, the DFT code gave the warning density_in_vacuum for the slab with the adsorbate."]}, "runs_below": "They are those on the slab with its adsorbate, and any that ran out of memory. The references' had like inputs, and are left out with their warnings. The first steps were stopped after six on purpose, which the DFT code can call a failure.", "run_times": ["relaxations with a learned potential, and not DFT (106 atoms): 24 s on one shared H100.", "search for poses with the learned potential PET-MAD-S 1.6.0 and D3 (106 atoms): 888 s on 16 vCPUs (AMD EPYC).", "r²SCAN+rVV10 first steps from several poses in the DFT code, 5 runs (106 atoms): 471 to 958 s each on 8 vCPUs (AMD EPYC).", "r²SCAN+rVV10 relaxation, 9 runs (106 atoms): 272 to 802 s each on 8 vCPUs (AMD EPYC, Intel Xeon).", "r²SCAN+rVV10 single point, 2 runs (106 atoms): 194 to 783 s each on 16 vCPUs (AMD EPYC, Intel Xeon).", "rev-vdW-DF2 relaxation (106 atoms): 148 s on 8 vCPUs (AMD EPYC).", "rev-vdW-DF2 single point (106 atoms): 73 s on 16 vCPUs (Intel Xeon).", "vdW-DF2 relaxation (106 atoms): 238 s on 8 vCPUs (AMD EPYC).", "vdW-DF2 single point (106 atoms): 91 s on 16 vCPUs (AMD EPYC).", "RPBE relaxation (106 atoms): 102 s on 8 vCPUs (AMD EPYC).", "RPBE single point (106 atoms): 92 s on 16 vCPUs (AMD EPYC)."]}